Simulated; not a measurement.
{"formula": "NiSnOS", "space_group": "P-1", "property": "Bader charges", "method": {"name": "r²SCAN, with Bader's analysis of the density", "program": "our DFT code", "known_error": "In our tests on over 100 crystals, our DFT code's and VASP's mean charges of an element differed by 0.01 e in the median, and by about 0.3 e at most, in perchlorates, where our DFT code's match a calculation with all the electrons."}, "notes": ["A Bader charge is not an oxidation state: in a salt it's usually smaller, and in an alloy it also counts how the atoms share the space.", "Our own script averages the atoms' charges, and gives any maximum of the density on a bond between two like atoms of a non-metal or metalloid to those atoms.", "The values leave out spin–orbit coupling.", "The remaining notes are on the crystal's structure and ground state.", "r²SCAN can choose the wrong magnetic order, or give one to a crystal that really has none."], "caution": "The crystal's structure or ground state is in some doubt; see the notes after the results.", "structure": {"cell": {"a": 4.622, "b": 4.905, "c": 6.322, "alpha": 69.49, "beta": 89.71, "gamma": 89.99}, "sites": [["Ni", "2i", 0.2492, 0.2668, 0.4615], ["Sn", "2i", 0.2876, 0.787, 0.9062], ["O", "2i", 0.2675, 0.3668, 0.1292], ["S", "2i", 0.2475, 0.7322, 0.5038]], "relaxed_in": "r²SCAN", "starting_structure": "a calculated one from the Open Quantum Materials Database"}, "values": {"mean_charges_e": {"Ni": 0.89, "Sn": 1.3, "O": -1.26, "S": -0.93}, "mean_basin_volumes_Å3": {"Ni": 10.8, "Sn": 21.4, "O": 13.3, "S": 21.6}}, "ground_state": {"method": "r²SCAN", "program": "our DFT code", "energy_above_hull_meV_per_atom": 248, "magnetic_order": "antiferromagnetic"}, "notes_on_the_results": {"notes": ["The remaining notes are on the crystal's structure and ground state.", "The crystal's relaxation began in space group P4/nmm with 8 atoms in the primitive cell, and didn't keep that symmetry.", "Against the structure on which the magnetic orders were first compared, the lowest one's relaxation strains the crystal by up to 28.0% and shifts atoms by up to 0.33 Å.", "Without a U, the gap in r²SCAN of a compound with moments on an open d shell can be several times too narrow."]}, "run_times": {"this_property": ["Our DFT code, r²SCAN single point with Bader charges (16 atoms, 160 k-points, spin-polarised): 43 s on 16 vCPUs (AMD EPYC)."]}}